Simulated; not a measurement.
{"material": "amorphous Sc₂₉Ti₂₇Zr₂₅La₁₉ oxide", "nominal_atomic_percent": {"La": 6.88, "O": 63.77, "Sc": 10.51, "Ti": 9.78, "Zr": 9.06}, "how_its_cells_were_made": "The learned potential PET-MAD-S 1.6 cooled 6 melts of about 100 atoms (starting temperature 3900 to 4100 K) at 86 to 270 K/ps, with its pressure corrected to DFT's, to 45% of their starting temperature, and then to 300 K in a few ps. VASP, in r²SCAN+rVV10 without spin, then relaxed each glass's atoms and volume at 0 K. Springs kept the hot anions from pairing. So fast a quench leaves more disorder than a real glass has, and the composition may really crystallise or unmix.", "cell": "Number 5 of 6. One cell's values scatter about the glass's.", "atoms_in_the_cell": {"La": 7, "O": 63, "Sc": 11, "Ti": 9, "Zr": 9}, "structure": {"method": "A learned potential's quench, last relaxed in r²SCAN+rVV10 by our DFT code.", "cubic_cell_side_angstrom": 10.758, "positions_angstrom": {"La": [[0.22, 8.19, 9.44], [1.88, 2.38, 1.98], [8.96, 7.23, 1.9], [2.72, 1.12, 5.36], [4.9, 10.57, 10.08], [5.53, 2.29, 2.51], [4.38, 6.79, 1.77]], "O": [[6.46, 0.3, 3.83], [8.9, 6.91, 10.04], [1.14, 2.01, 7.77], [10.45, 5.12, 0.39], [7.58, 9.11, 0.62], [4.87, 2.51, 5.55], [2.76, 9.25, 9.36], [6.93, 10.37, 6.16], [4.08, 7.85, 7.51], [8.12, 5.15, 6.5], [1.97, 7.25, 0.33], [3.35, 6.49, 3.81], [5.4, 5.69, 5.79], [5.62, 2.78, 9.35], [8.18, 3.95, 9.7], [10.21, 2.68, 2.65], [2.46, 3.63, 3.97], [2.75, 5.32, 6.02], [7.47, 6.62, 4.06], [7.62, 7.46, 7.67], [1.97, 4.96, 1.85], [1.69, 3.65, 10.13], [8.55, 8.39, 5.62], [0.64, 1.45, 4.74], [5.86, 8.13, 5.59], [1.78, 6.24, 8.77], [3.04, 1.36, 9.91], [5.04, 8.09, 10.46], [8.56, 0.7, 1.73], [0.1, 4.83, 5.16], [9.59, 10.16, 6.88], [1.48, 7.34, 5.61], [4.2, 0.64, 7.56], [6.6, 5.9, 9.14], [10.3, 8.95, 0.82], [9.35, 2.09, 8.08], [7.32, 3.31, 4.11], [9.0, 1.63, 5.08], [4.14, 3.04, 0.82], [5.06, 4.61, 3.02], [6.85, 2.21, 7.23], [8.48, 9.4, 3.24], [7.59, 0.9, 9.94], [6.68, 6.16, 1.17], [3.85, 9.71, 5.13], [7.17, 3.53, 1.28], [3.63, 3.45, 7.95], [6.01, 8.73, 2.96], [0.28, 10.61, 9.51], [10.48, 4.52, 8.2], [0.47, 7.12, 2.85], [1.29, 10.2, 6.73], [8.74, 9.33, 9.14], [6.28, 9.46, 8.49], [9.05, 4.91, 2.69], [5.54, 0.14, 1.44], [0.28, 9.54, 4.01], [10.31, 7.14, 7.38], [10.17, 2.16, 10.63], [3.13, 8.95, 2.15], [3.51, 1.09, 3.15], [0.73, 0.26, 1.94], [4.04, 5.41, 10.35]], "Sc": [[10.07, 0.6, 3.35], [5.03, 9.57, 6.81], [6.11, 4.64, 10.55], [9.41, 3.6, 4.32], [6.99, 5.0, 2.96], [4.42, 10.02, 3.2], [7.05, 1.65, 5.3], [4.16, 4.35, 4.84], [1.98, 0.16, 8.58], [10.41, 1.14, 6.54], [3.77, 7.18, 5.65]], "Ti": [[3.51, 3.15, 9.87], [8.03, 9.31, 7.38], [0.09, 2.88, 8.97], [1.47, 5.41, 0.19], [4.95, 2.37, 7.48], [7.04, 6.51, 5.83], [7.63, 2.34, 8.91], [7.2, 10.17, 2.02], [7.13, 9.16, 4.56]], "Zr": [[1.14, 8.98, 2.18], [3.5, 7.28, 9.32], [7.03, 7.86, 9.73], [8.63, 5.65, 8.38], [0.03, 8.76, 5.82], [1.54, 5.6, 3.84], [9.39, 0.01, 10.65], [9.2, 3.59, 1.08], [0.98, 5.69, 6.93]]}}, "density": {"method": "The volume that VASP's r²SCAN+rVV10 gave after the learned potential's quench.", "known_error": "It was 4% from the measured density (root mean square) in 45 oxide glasses and dense films.", "g_per_cm3": 4.97}, "thermal_conductivity": {"method": "Calculated by the harmonic theory of Allen and Feldman, in r²SCAN+rVV10 without spin, by our plane-wave PAW DFT code. That relaxed the cell's atoms again at its volume, to 0.003 eV/Å, and found its force constants by perturbation theory, at 500 eV and Γ. They were interpolated to 4×4×4 wavevectors, with the long-ranged forces of the Born charges. A mode's diffusivity sums its couplings to the others by the heat flux, and we gave that sum's delta function a Gaussian's standard deviation of 1.1 meV, which is four spacings of the lower half of the modes. The modes have Bose–Einstein statistics, and the structure is frozen at every temperature. Anharmonicity, the long free paths of sound waves, any electrons' heat and a film's interfaces are left out.", "known_error": "It usually reads low, and it failed its check on films. For about 55 bulk oxide glasses at room temperature, it gave a median 0.8 of the measured value, and 0.65 to 1.1 for eight in ten. About a quarter of those were measured as diffusivities, which we multiplied by our own heat capacities. For 19 oxide and nitride films the median was 0.8 too, but that range was 0.5 to 1.6, and it predicted the changes between one laboratory's films no better than assuming none. In–Zn and In–Ga–Zn oxides read 0.45 to 0.75, and no oxide of Hf or Zr could be checked. Other temperatures are nearly unchecked, and the cold values can be much lower still, as Si₃N₄'s was at 100 K.", "at_300_k_w_per_m_k": 0.994, "along_x_y_and_z_at_300_k_w_per_m_k": [1.02, 0.93, 1.04], "by_temperature_w_per_m_k": {"100 K": 0.457, "150 K": 0.664, "200 K": 0.814, "250 K": 0.919, "300 K": 0.994, "400 K": 1.08, "500 K": 1.14, "600 K": 1.17}}, "dielectric_response": {"method": "Perturbation theory in r²SCAN+rVV10 by our DFT code, on a shifted 2×2×2 mesh, with the ions' part from the harmonic modes at Γ. One soft mode can dominate that part in a cell.", "known_error": "These weren't themselves checked against measurements. In 356 oxide cells both constants were a median 2% above those of a method in VASP, whose static constant erred by about 25% against measured oxides. That one was 1.6 to 1.8 times too high for five of nine films with much La or Zr, and only 0.4 to 0.6 of the four highest measured constants, those of Nb₂O₅, SrTa₂O₆, LaLuO₃ and a bismuth borate.", "electronic_dielectric_constant": 4.74, "static_dielectric_constant": 26.8, "mean_born_charges_e": {"La": 4.34, "O": -2.57, "Sc": 3.88, "Ti": 4.67, "Zr": 5.18}}, "notes_on_the_results": {"remarks": ["2 of the 6 melts showed Bragg peaks at first, and ended amorphous only when cooled again, faster."]}, "run_times": ["r²SCAN+rVV10 relaxation, perturbation theory with a field and Allen–Feldman sums in our DFT code (99 atoms): 592 s on 16 vCPUs (AMD EPYC)."]}